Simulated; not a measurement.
{"formula": "Rb2GeCl2F4", "space_group": "C2/m", "property": "band gap", "method": {"name": "HSE06, without phonons or spin–orbit coupling, but for the values that name the coupling", "program": "dft"}, "notes": ["Coordinates of k are in the reciprocal axes of the conventional cell."], "structure": {"cell": {"a": 11.847, "b": 6.133, "c": 5.125, "beta": 93}, "sites": [["Rb", "4i", 0.3603, 0, 0.3488], ["Ge", "2a", 0, 0, 0], ["Cl", "4i", 0.1783, 0, 0.8326], ["F", "8j", 0.0461, 0.2106, 0.2262]], "relaxed_in": "r²SCAN", "starting_structure": "a calculated one from the Alexandria database"}, "values": {"band_gap_eV": 6.18, "gap_type": "indirect", "valence_top_at": "zone-boundary point k = (1, 0, 0)", "conduction_bottom_at": "Γ", "least_direct_gap_eV": 6.31, "least_direct_gap_at": "Γ", "band_gap_with_spin_orbit_eV": 6.17}, "ground_state": {"method": "r²SCAN", "program": "dft", "energy_above_hull_meV_per_atom": 54, "band_gap_eV": 5.22, "magnetic_order": "none"}, "notes_on_the_results": {"notes": ["The gap with spin–orbit coupling is HSE06's, less the 0.01 eV that the coupling takes from the gap in r²SCAN on this structure."], "on_the_method": {"known_error": "In our tests on 19 halides to which it gave over 6 eV, HSE06 was 2 eV narrower than the measured gap on average."}}, "run_times": {"this_property": ["HSE06 single point with band energies (9 atoms, 30 k-points, bands at 6 k-points): 12 s on 16 vCPUs (Intel Xeon).", "r²SCAN+SOC single point with band energies (9 atoms, 48 k-points, with a search for the band edges over many further k-points): 10 s on 16 vCPUs (Intel Xeon).", "Together these used 5.9 vCPU-minutes.", "Of these, the runs added for a study of the band edges with spin–orbit coupling (methods run: r²SCAN+SOC) used 2.7 vCPU-minutes.", "A calculation may also rest on runs that weren't added for it."]}}